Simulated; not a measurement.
{"material": "amorphous B₀.₉Ti₀.₁O₁.₅₅ on GaP", "family": "amorphous insulators on silicon, germanium and other cubic channels", "design": {"channel": "GaP", "host": "B", "guest": "Ti", "share": 0.1, "nitrogen": 0}, "what": "one cell of amorphous B₀.₉Ti₀.₁O₁.₅₅", "formula": "Ti5B46O79", "method": "Quenched from the melt with the learned potential PET-MAD, which also gave the vibrations, and relaxed with its cell in r²SCAN (our DFT code). The gap with vibrations is from one snapshot, so its difference from the gap at rest is noisy. A gap is at Γ. It passes over one filled level for every 20 anions, and up to as many empty ones that are spread over fewer than ten atoms. The optical permittivity is from r²SCAN in VASP.", "check_against_measurements": {"summary": "This method failed its check, against internal photoemission from one group on 12 channels and photoemission from seven groups on silicon. Between channels, a change in the insulator's conduction edge over the channel's valence edge was 0.68 eV off (root mean square), where 0.5 was allowed and predicting no change gives 0.70. A change of insulator was 0.69 eV off for electrons, against 0.64, and 0.87 for holes, against 0.92. Without silica, both were about twice as far off as predicting no change. Against internal photoemission, the conduction edges of insulators other than silica lay 0.5 eV too low on silicon, on average, and 0.5 eV too high on germanium. Barriers for holes were 0.7 eV too high on average, and Al₂O₃'s and HfO₂'s on silicon 0.9 to 2.3 eV too high. Nine of the alloy channels weren't compared, SiGe among them. The channel's gap, which the barrier for electrons subtracts, is unchecked, as are the density, the permittivity and the bonds.", "properties": {}}, "caveats": ["By our own rule, a cell is partly crystallised if its cations' strongest Bragg peak is over half a perfect crystal's. Glassy ones have 0.15 to 0.4 of it, and some lie between.", "The hybrid's gaps of these glasses can miss those of real films by about 2 eV either way. Silica's is 9.9 eV against a measured 8.9 (Afanas'ev and Stesmans, 2000)."], "quench_ps": 14.1, "partly_crystallised": false, "density_g_cm3": 1.746, "optical_permittivity_zz": 2.147, "gap_ev": {"r2scan": 4.612, "hse06": 5.962, "dielectric_dependent_pbe0": 9.113, "dielectric_dependent_pbe0_with_vibrations": 8.848}, "cations": {"B": {"anions_around": 2.978, "median_bond_angstrom": 1.366}, "Ti": {"anions_around": 4.6, "median_bond_angstrom": 1.834}}, "largest_force_left_ev_angstrom": 0.037, "structure_from_learned_potential": {"lattice_angstrom": [[12.347, 0.0, 0.0], [0.0, 12.347, 0.0], [0.0, 0.0, 12.347]], "sites_fractional": [["O", 0.5858, 0.8106, 0.3155], ["O", 0.0481, 0.9084, 0.0565], ["B", 0.3658, 0.659, 0.7897], ["O", 0.7532, 0.5127, 0.1488], ["O", 0.6336, 0.2686, 0.8482], ["B", 0.6195, 0.9236, 0.1146], ["O", 0.474, 0.1316, 0.676], ["O", 0.8052, 0.9065, 0.4391], ["O", 0.8791, 0.8846, 0.9659], ["B", 0.323, 0.7466, 0.0454], ["O", 0.6908, 0.4096, 0.7292], ["B", 0.9708, 0.0698, 0.5642], ["O", 0.6447, 0.45, 0.9122], ["B", 0.6631, 0.7421, 0.0311], ["O", 0.3736, 0.2552, 0.7723], ["B", 0.1189, 0.2931, 0.8122], ["O", 0.1279, 0.187, 0.779], ["B", 0.1705, 0.9152, 0.6716], ["B", 0.0903, 0.1006, 0.723], ["O", 0.403, 0.1243, 0.3777], ["B", 0.3273, 0.1059, 0.932], ["B", 0.2105, 0.5976, 0.1093], ["B", 0.0555, 0.4734, 0.1342], ["B", 0.4116, 0.7279, 0.6116], ["O", 0.2681, 0.6835, 0.8361], ["O", 0.2299, 0.7056, 0.0887], ["B", 0.1304, 0.4921, 0.314], ["O", 0.984, 0.7784, 0.849], ["O", 0.1742, 0.9127, 0.5614], ["B", 0.7868, 0.5905, 0.0782], ["B", 0.6658, 0.3033, 0.747], ["O", 0.5264, 0.608, 0.4264], ["O", 0.522, 0.9112, 0.1663], ["O", 0.998, 0.9962, 0.2559], ["O", 0.3931, 0.0766, 0.8455], ["O", 0.0969, 0.663, 0.751], ["O", 0.9084, 0.6218, 0.7656], ["O", 0.7868, 0.9964, 0.7735], ["B", 0.8844, 0.803, 0.8923], ["B", 0.2831, 0.6945, 0.4658], ["B", 0.2971, 0.2739, 0.8499], ["Ti", 0.561, 0.3482, 0.1761], ["O", 0.4719, 0.262, 0.2533], ["Ti", 0.6368, 0.6992, 0.3925], ["O", 0.5053, 0.7775, 0.6449], ["B", 0.6581, 0.198, 0.5611], ["B", 0.6959, 0.5266, 0.2438], ["O", 0.4145, 0.8983, 0.3216], ["O", 0.7948, 0.7469, 0.8606], ["O", 0.8639, 0.5616, 0.0041], ["O", 0.3305, 0.8534, 0.0194], ["O", 0.7164, 0.7519, 0.5067], ["O", 0.9955, 0.1072, 0.665], ["O", 0.9797, 0.4213, 0.0726], ["B", 0.1421, 0.9825, 0.4802], ["B", 0.1868, 0.7253, 0.7708], ["O", 0.3666, 0.6529, 0.6788], ["O", 0.2697, 0.5863, 0.4847], ["O", 0.1063, 0.6002, 0.3239], ["O", 0.6864, 0.2504, 0.2663], ["O", 0.5929, 0.6789, 0.9745], ["O", 0.8662, 0.3897, 0.9221], ["B", 0.2868, 0.9446, 0.063], ["O", 0.0252, 0.3462, 0.8314], ["B", 0.8391, 0.0115, 0.4373], ["B", 0.8985, 0.0435, 0.2488], ["B", 0.4101, 0.1745, 0.2769], ["O", 0.0483, 0.041, 0.4904], ["B", 0.4868, 0.6714, 0.9503], ["Ti", 0.0949, 0.9059, 0.1949], ["O", 0.3501, 0.1188, 0.2015], ["B", 0.2889, 0.4972, 0.422], ["O", 0.6745, 0.2321, 0.6628], ["O", 0.2866, 0.0369, 0.0057], ["O", 0.98, 0.04, 0.9288], ["O", 0.4584, 0.6438, 0.847], ["O", 0.1076, 0.5616, 0.0913], ["O", 0.6065, 0.3085, 0.0375], ["O", 0.2946, 0.2117, 0.9414], ["O", 0.8752, 0.2226, 0.8297], ["Ti", 0.8476, 0.0851, 0.8735], ["O", 0.2871, 0.5282, 0.1467], ["B", 0.7662, 0.0599, 0.0945], ["B", 0.4576, 0.5539, 0.3592], ["B", 0.9959, 0.6865, 0.7867], ["B", 0.5071, 0.8734, 0.2692], ["O", 0.7192, 0.6134, 0.3083], ["O", 0.0774, 0.4346, 0.2353], ["O", 0.6999, 0.2542, 0.4708], ["O", 0.7494, 0.6945, 0.0811], ["O", 0.6798, 0.0113, 0.1428], ["B", 0.9232, 0.3164, 0.8611], ["B", 0.6909, 0.2482, 0.3663], ["O", 0.2048, 0.44, 0.377], ["B", 0.7394, 0.9259, 0.7032], ["O", 0.6301, 0.9103, 0.7054], ["O", 0.8406, 0.065, 0.3405], ["B", 0.5206, 0.0653, 0.6028], ["O", 0.4576, 0.4461, 0.129], ["O", 0.2411, 0.9427, 0.1677], ["O", 0.4104, 0.6814, 0.0302], ["B", 0.7746, 0.8424, 0.5259], ["B", 0.9733, 0.9452, 0.9846], ["O", 0.2143, 0.3459, 0.8324], ["B", 0.3953, 0.523, 0.1747], ["O", 0.2198, 0.7456, 0.3904], ["O", 0.4368, 0.5908, 0.2555], ["B", 0.6283, 0.3413, 0.9351], ["O", 0.4881, 0.9601, 0.5892], ["O", 0.6518, 0.8518, 0.0381], ["Ti", 0.3247, 0.0141, 0.3086], ["O", 0.3603, 0.7544, 0.5175], ["B", 0.4152, 0.1518, 0.7661], ["O", 0.8653, 0.0671, 0.5311], ["O", 0.8621, 0.0728, 0.1488], ["O", 0.1982, 0.9905, 0.3865], ["B", 0.8083, 0.6486, 0.808], ["O", 0.7215, 0.584, 0.7985], ["O", 0.6031, 0.1051, 0.5389], ["B", 0.1369, 0.7062, 0.3281], ["B", 0.9057, 0.4577, 0.0001], ["O", 0.3933, 0.4698, 0.3972], ["O", 0.8033, 0.873, 0.6289], ["O", 0.1501, 0.008, 0.7288], ["B", 0.5422, 0.8807, 0.6441], ["O", 0.6203, 0.4522, 0.2703], ["O", 0.2006, 0.8259, 0.7291], ["O", 0.0813, 0.7787, 0.2658], ["O", 0.7611, 0.0945, 0.99], ["B", 0.6868, 0.4816, 0.8142]]}, "structure_after_r2scan": {"lattice_angstrom": [[12.799, -0.408, -0.32], [-0.408, 12.855, 0.16], [-0.32, 0.16, 11.583]], "sites_fractional": [["O", 0.542, 0.7725, 0.3231], ["O", 0.0561, 0.9458, 0.0531], ["B", 0.3879, 0.7218, 0.812], ["O", 0.7534, 0.5046, 0.1527], ["O", 0.633, 0.2858, 0.8284], ["B", 0.6459, 0.9217, 0.1377], ["O", 0.4499, 0.1812, 0.6644], ["O", 0.7552, 0.8844, 0.4363], ["O", 0.8915, 0.8984, 0.9554], ["B", 0.3306, 0.707, 0.0777], ["O", 0.7043, 0.4217, 0.7062], ["B", 0.9762, 0.0482, 0.5475], ["O", 0.6634, 0.4582, 0.8988], ["B", 0.6882, 0.7363, 0.0823], ["O", 0.3566, 0.2474, 0.8095], ["B", 0.1193, 0.2763, 0.8445], ["O", 0.1154, 0.1986, 0.7649], ["B", 0.1834, 0.9411, 0.6649], ["B", 0.0923, 0.1074, 0.7127], ["O", 0.3666, 0.1227, 0.3776], ["B", 0.3375, 0.0557, 0.9207], ["B", 0.2109, 0.5539, 0.1147], ["B", 0.04, 0.4561, 0.1478], ["B", 0.4216, 0.7763, 0.6076], ["O", 0.2915, 0.7336, 0.8541], ["O", 0.2352, 0.6585, 0.0969], ["B", 0.1055, 0.5076, 0.3375], ["O", 0.0003, 0.8012, 0.8509], ["O", 0.1847, 0.9333, 0.5468], ["B", 0.7969, 0.5803, 0.0822], ["B", 0.671, 0.3198, 0.7249], ["O", 0.5074, 0.5775, 0.4611], ["O", 0.5575, 0.9226, 0.1975], ["O", 0.9762, 0.962, 0.2602], ["O", 0.3977, 0.0696, 0.825], ["O", 0.1196, 0.6951, 0.7746], ["O", 0.9382, 0.6372, 0.7755], ["O", 0.7939, 0.0083, 0.7478], ["B", 0.9017, 0.8148, 0.8896], ["B", 0.2872, 0.7134, 0.4586], ["B", 0.2859, 0.2279, 0.8931], ["Ti", 0.5501, 0.3358, 0.1675], ["O", 0.4708, 0.2512, 0.2652], ["Ti", 0.6061, 0.6679, 0.3973], ["O", 0.5114, 0.8395, 0.6234], ["B", 0.6464, 0.215, 0.5349], ["B", 0.6862, 0.5119, 0.2402], ["O", 0.4232, 0.9065, 0.3251], ["O", 0.82, 0.7457, 0.8609], ["O", 0.8669, 0.5513, 0.0056], ["O", 0.3473, 0.8116, 0.0842], ["O", 0.6928, 0.7224, 0.512], ["O", 0.9956, 0.0905, 0.6541], ["O", 0.9577, 0.4085, 0.0861], ["B", 0.1392, 0.9888, 0.4564], ["B", 0.2059, 0.7632, 0.7856], ["O", 0.3888, 0.7128, 0.6949], ["O", 0.2646, 0.6164, 0.5036], ["O", 0.1032, 0.6122, 0.3103], ["O", 0.6766, 0.2293, 0.2263], ["O", 0.595, 0.6915, 0.0407], ["O", 0.8766, 0.3997, 0.8972], ["B", 0.3049, 0.906, 0.0697], ["O", 0.0393, 0.3371, 0.8633], ["B", 0.8194, 0.9722, 0.4255], ["B", 0.8871, 0.0118, 0.2357], ["B", 0.4118, 0.1618, 0.277], ["O", 0.0537, 0.0436, 0.4712], ["B", 0.4965, 0.6886, 0.9934], ["Ti", 0.0966, 0.9202, 0.2031], ["O", 0.3894, 0.092, 0.1886], ["B", 0.2575, 0.5182, 0.4602], ["O", 0.678, 0.2508, 0.6385], ["O", 0.331, 0.9598, 0.972], ["O", 0.9799, 0.0596, 0.9095], ["O", 0.4779, 0.7161, 0.8795], ["O", 0.1097, 0.5193, 0.0892], ["O", 0.593, 0.3212, 0.0205], ["O", 0.2835, 0.1364, 0.9566], ["O", 0.882, 0.2432, 0.7948], ["Ti", 0.8592, 0.1067, 0.8393], ["O", 0.2808, 0.4871, 0.1591], ["B", 0.7739, 0.0601, 0.0624], ["B", 0.4305, 0.5275, 0.3939], ["B", 0.0189, 0.7098, 0.799], ["B", 0.5082, 0.8654, 0.2814], ["O", 0.6838, 0.6012, 0.3007], ["O", 0.05, 0.4399, 0.2649], ["O", 0.7137, 0.2341, 0.4423], ["O", 0.776, 0.6821, 0.0865], ["O", 0.6808, 0.0154, 0.093], ["B", 0.9329, 0.3248, 0.8505], ["B", 0.6936, 0.229, 0.3319], ["O", 0.1622, 0.4688, 0.4298], ["B", 0.7265, 0.9494, 0.6801], ["O", 0.6308, 0.9871, 0.6486], ["O", 0.8179, 0.0228, 0.3201], ["B", 0.4864, 0.1163, 0.5879], ["O", 0.444, 0.4214, 0.1255], ["O", 0.2469, 0.9402, 0.157], ["O", 0.4143, 0.6501, 0.0576], ["B", 0.7336, 0.8203, 0.5316], ["B", 0.9777, 0.9694, 0.9754], ["O", 0.2106, 0.2967, 0.9073], ["B", 0.3869, 0.4842, 0.1847], ["O", 0.233, 0.7506, 0.3625], ["O", 0.4342, 0.5394, 0.2767], ["B", 0.6291, 0.3549, 0.918], ["O", 0.4575, 0.0115, 0.5879], ["O", 0.6992, 0.8358, 0.1197], ["Ti", 0.3285, 0.0022, 0.2962], ["O", 0.3655, 0.7783, 0.5048], ["B", 0.4032, 0.1644, 0.767], ["O", 0.8767, 0.0116, 0.5191], ["O", 0.8662, 0.0521, 0.1276], ["O", 0.1783, 0.984, 0.3481], ["B", 0.8378, 0.6539, 0.8085], ["O", 0.7562, 0.5854, 0.784], ["O", 0.5581, 0.1554, 0.5103], ["B", 0.1426, 0.7127, 0.3044], ["B", 0.902, 0.4527, 0.9965], ["O", 0.3463, 0.4709, 0.4392], ["O", 0.753, 0.8557, 0.6407], ["O", 0.1633, 0.0321, 0.7167], ["B", 0.5329, 0.9439, 0.618], ["O", 0.6235, 0.4262, 0.2659], ["O", 0.2114, 0.8587, 0.7323], ["O", 0.0883, 0.783, 0.2385], ["O", 0.7798, 0.1148, 0.9604], ["B", 0.7101, 0.4888, 0.7975]]}, "run_times": ["r²SCAN and HSE06 on the channel's crystal in our DFT code (8 atoms): 15 s on 16 vCPUs (AMD EPYC).", "melt, quench and vibrations of the glass with PET-MAD, 6 runs (130 atoms): 2,050 to 2,421 s each on 4 vCPUs (Intel Xeon).", "r²SCAN relaxation of the glass in our DFT code, 6 runs (130 atoms): 234 to 874 s each on 16 vCPUs (AMD EPYC).", "levels of the glass in our DFT code, once with HSE06 and twice with dielectric-dependent PBE0, 6 runs (130 atoms): 256 to 439 s each on 16 vCPUs (AMD EPYC).", "melt and quench of the insulator on the channel with PET-MAD, 10 runs (248 atoms): 749 to 1,585 s each on 16 vCPUs (AMD EPYC, Intel Xeon).", "r²SCAN relaxation of the stack in our DFT code, 10 runs (248 atoms): 198 to 351 s each on 16 vCPUs (AMD EPYC, Intel Xeon)."]}